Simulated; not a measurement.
{"formula": "Sc6C2Bi3", "space_group": "I4/mmm", "property": "electric field gradients and quadrupole couplings", "method": {"name": "r²SCAN", "program": "dft", "known_error": "In our tests on 74 crystals, 83 quadrupole couplings of various elements lay typically 10% from the measured ones, and within 25% four times in five, though small ones can be far off."}, "notes": ["The gradients are for atoms at rest. Vzz is the tensor's principal value of largest size. A coupling is the size of eQVzz/h, for the isotope's tabulated quadrupole moment Q (Stone, IAEA, INDC(NDS)-0833, 2021, and for Bi arXiv:2503.19488). A site's number counts its element's sites in the structure's order. The gradients are calculated with harder PAW data than usual, which can change the gradients at elements other than Bi by about a tenth.", "Spin–orbit coupling is left out, which can move the gradients at and beside Bi. In our tests it moved some heavy elements' by next to nothing, and Bi's in Bi₂Se₃ by over half."], "caution": "Some of these results are doubtful; see the notes after them.", "structure": {"cell": {"a": 4.464, "c": 24.074}, "sites": [["Sc", "4e", 0, 0, 0.3127], ["Sc", "8g", 0, 0.5, 0.0862], ["C", "4e", 0, 0, 0.3999], ["Bi", "2a", 0, 0, 0], ["Bi", "4e", 0, 0, 0.1836]], "relaxed_in": "r²SCAN", "starting_structure": "a calculated one from the Alexandria database"}, "values": {"sites": {"Sc1": {"Vzz_1e21_V_per_m2": -7.01, "asymmetry": 0.0, "isotope": "45Sc", "quadrupole_coupling_size_MHz": 37.3, "highest_NQR_line_MHz": 7.99}, "Sc2": {"Vzz_1e21_V_per_m2": -11.0, "asymmetry": 0.0, "isotope": "45Sc", "quadrupole_coupling_size_MHz": 58.6, "highest_NQR_line_MHz": 12.6}, "C": {"Vzz_1e21_V_per_m2": -0.21, "asymmetry": 0.0}, "Bi1": {"Vzz_1e21_V_per_m2": 20.5, "asymmetry": 0.0, "Vzz_axis": "along c", "isotope": "209Bi", "quadrupole_coupling_size_MHz": 209, "highest_NQR_line_MHz": 34.8}, "Bi2": {"Vzz_1e21_V_per_m2": -1.73, "asymmetry": 0.0, "Vzz_axis": "along c (towards a neighbouring Sc)", "isotope": "209Bi", "quadrupole_coupling_size_MHz": 17.6, "highest_NQR_line_MHz": 2.94}}}, "ground_state": {"method": "r²SCAN", "program": "dft", "energy_above_hull_meV_per_atom": 45, "magnetic_order": "none"}, "notes_on_the_results": {"notes": ["At Bi2, a coarser mesh of k-points changes the gradient by 10%.", "By Löwdin's projections, Bi1's p orbital along the axis of Vzz holds 1.31 electrons, and the two across it 1.41 each on average; Bi2's p orbital along the axis of Vzz holds 1.38 electrons, and the two across it 1.35 each on average. These counts move charge from anions to cations, so they compare only between sites with like neighbours, and to about 0.03 electron. In our tests an imbalance of under 0.2 electron followed the gradient poorly.", "At Sc1, Sc2 and C, a coarser mesh of k-points may change the gradient by up to a quarter, or by 0.04 × 10²¹ V/m² where it is small."]}, "run_times": {"this_property": ["r²SCAN single point with electric field gradients (11 atoms, 800 k-points, 800 eV cutoff): 22 s on 16 vCPUs (AMD EPYC).", "r²SCAN single point with electric field gradients (11 atoms, 400 k-points, 800 eV cutoff): 46 s on 4 vCPUs (AMD EPYC).", "r²SCAN single point (11 atoms, 400 k-points): 29 s on 4 vCPUs (AMD EPYC).", "Together these used 11 vCPU-minutes."]}}